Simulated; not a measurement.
{"formula": "HfP", "space_group": "P6_3/mmc", "property": "orbital make-up of the electronic states", "method": {"name": "r²SCAN, with Löwdin's projections of the states", "program": "our DFT code", "known_error": "In our tests on 61 crystals, our DFT code and VASP agreed within 0.05 eV on a centre and 1 point on a share nine times in ten, but another choice of orbitals often changes a share by 10 to 60% of itself, and typically moves a centre by 0.1 eV, or by 0.3 for an early metal's d and 0.7 for a metal's p."}, "notes": ["Our DFT code projects the states on free atoms' orbitals, made orthogonal by Löwdin's method, and our own script averages over energy, so counts and shares are approximate.", "A shell's centre is the mean energy of the middle 80% of its filled states, over all its element's atoms, and its marks are the means around their 10% and 90% points. Its count includes its share of the bonds, so a formally empty shell has one too.", "Energies are from the Fermi level, and states are counted down to −17 eV. A shell may have gaps between its marks, so its centre is a mean and needn't be a level. Weight in a distant band can pull a mark far out, and the centre too.", "Densities of states are of both spins, and are converged to about 5%, except beside narrow peaks and in dips. Those at the Fermi level are averaged over about 0.1 eV, so beside a steep edge they take in its tail.", "The rest of the states lies in shells that aren't named, such as most elements' outer s, or in no orbital, as between the atoms. Most metals' empty p shells aren't projected on, so their neighbours' counts and shares take in part of that weight.", "These states are calculated without spin–orbit coupling, which would split Hf 5d."], "structure": {"cell": {"a": 3.665, "c": 12.349}, "sites": [["Hf", "4f", "1/3", "2/3", 0.6162], ["P", "2a", 0, 0, 0], ["P", "2c", "1/3", "2/3", 0.25]], "relaxed_in": "r²SCAN", "starting_structure": "a calculated one from the Materials Project"}, "values": {"filled_shells": {"Hf 5d": {"electrons_per_atom": 3.1, "centre_eV": null, "lower_mark_eV": null, "upper_mark_eV": -0.7}, "P 3p": {"electrons_per_atom": 3.8, "centre_eV": -4.27, "lower_mark_eV": -6.2, "upper_mark_eV": -2.5}}, "states_at_the_fermi_level_per_eV_per_atom": 0.27, "mean_states_per_eV_per_atom_in_ranges_from_the_fermi_level": {"−1.5 to 0 eV": 0.3, "−0.3 to 0 eV": 0.23, "0 to 0.3 eV": 0.27, "0 to 1.5 eV": 0.46}, "shares_at_the_fermi_level_percent": {"Hf 5d": 85, "P 3p": 9, "the rest": 7}, "states_at_the_fermi_level_per_eV_per_atom_of_its_element": {"Hf 5d": 0.45, "P 3p": 0.047}}, "ground_state": {"method": "r²SCAN", "program": "our DFT code", "energy_above_hull_meV_per_atom": 0, "magnetic_order": "none"}, "notes_on_the_results": {"notes": ["Part of Hf 5d lies far down, among the s bands, which pull its lower mark down to −9.5 eV, and can pull its centre too, which comes out at −3.78 eV, so neither is given as a value.", "Within 1.5 eV of the Fermi level the density of states, per eV and atom and averaged over about 0.1 eV, is highest (0.83) at +1.45 eV. Within 1.5 eV of the Fermi level it is lowest (0.21) at −0.20 eV."]}, "run_times": {"this_property": ["Our DFT code, r²SCAN single point with density of states (8 atoms, 363 k-points, 2,646-point k-mesh for the density of states): 29 s on 4 vCPUs (AMD EPYC)."]}}